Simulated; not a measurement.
{"formula": "Li4CoH6", "space_group": "P4/mnc", "property": "electric field gradients and quadrupole couplings", "method": {"name": "r²SCAN", "program": "dft", "known_error": "In our tests on 74 crystals, none a known magnet or with a U, 83 quadrupole couplings lay typically 10% from the measured ones, but small ones can be far off, and in four salts with nearly degenerate d orbitals Fe's Mössbauer splittings were mostly 1.6 to 3 times too large."}, "notes": ["The gradients are for atoms at rest. Vzz is the tensor's principal value of largest size. A coupling is the size of eQVzz/h, for the isotope's tabulated quadrupole moment Q (Stone, IAEA, INDC(NDS)-0833, 2021). A site's number counts its element's sites in the structure's order.", "The gradients are those of the magnetic state, whose order, uneven filling of the orbitals or slight distortion can give a site a gradient or an asymmetry that the structure's symmetry forbids. Where it makes a site's atoms differ, the largest is given. An NQR line leaves out the hyperfine field of that order, which would split it.", "Our tests had no ²H.", "The remaining notes are on the crystal's structure and ground state.", "r²SCAN can give a metal moments that are too large, or that the real one lacks, and can choose the wrong order.", "r²SCAN puts the magnetic metals Cr, Fe and Co too low in energy beside many of their compounds, so this crystal's energy above the hull may be too high."], "caution": "Some of these results are doubtful; see the notes after them.", "values": {"sites": {"Li": {"Vzz_1e21_V_per_m2": -0.27, "asymmetry": 0.03, "isotope": "7Li", "quadrupole_coupling_size_MHz": 0.257, "highest_NQR_line_MHz": 0.129}, "Co": {"Vzz_1e21_V_per_m2": -0.48, "asymmetry": 0.0, "Vzz_axis": "along c (towards a neighbouring H)", "isotope": "59Co", "quadrupole_coupling_size_MHz": 4.91, "highest_NQR_line_MHz": 1.05}, "H1": {"Vzz_1e21_V_per_m2": 0.64, "asymmetry": 0.0, "isotope": "2H", "quadrupole_coupling_size_MHz": 0.044, "highest_NQR_line_MHz": 0.033}, "H2": {"Vzz_1e21_V_per_m2": 0.59, "asymmetry": 0.0, "isotope": "2H", "quadrupole_coupling_size_MHz": 0.041, "highest_NQR_line_MHz": 0.03}}}, "structure": {"cell": {"a": 5.639, "c": 5.733}, "sites": [["Li", "8g", 0.2, 0.7, 0.25], ["Co", "2a", 0, 0, 0], ["H", "4e", 0, 0, 0.2771], ["H", "8h", 0.0566, 0.2791, 0]], "relaxed_in": "r²SCAN", "starting_structure": "a calculated one from the Alexandria database"}, "ground_state": {"method": "r²SCAN", "program": "dft", "energy_above_hull_meV_per_atom": 36, "magnetic_order": "antiferromagnetic", "kind_of_order_is_decided_in_this_method": false}, "notes_on_the_results": {"notes": ["At Co, a coarser mesh of k-points changes the gradient by 14%.", "By Löwdin's projections, Co's d orbitals hold 8.06 electrons, and dxy + dx²−y² − (dxz + dyz)/2 − dz² is +0.02, with z along the axis of Vzz. These counts move charge from anions to cations, so they compare only between sites with like neighbours, and to about 0.03 electron. A positive imbalance makes Vzz more positive, but uneven p orbitals, which aren't counted, often outweigh it.", "At Li, H1 and H2, a coarser mesh of k-points may change the gradient by up to a quarter, or by 0.04 × 10²¹ V/m² where it is small.", "The remaining notes are on the crystal's structure and ground state.", "The magnetic order is undecided, since the lowest states are too close to rank with confidence.", "The ground state's Fermi level lies about 1.0 eV above a gap of about 1.6 eV, with 2 electrons between them for every 22 atoms."]}, "run_times": {"this_property": ["r²SCAN single point with electric field gradients, 2 runs (22 atoms, spin-polarised): 17 s (490 k-points) and 24 s (1,008 k-points) on 16 vCPUs (AMD EPYC).", "r²SCAN single point (22 atoms, 490 k-points, spin-polarised): 18 s on 16 vCPUs (AMD EPYC).", "Together these used 16 vCPU-minutes."]}}